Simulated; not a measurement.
{"formula": "CdP2O6", "space_group": "C2/c", "property": "orbital make-up of the electronic states", "method": {"name": "r²SCAN, with Löwdin's projections of the states", "program": "our DFT code", "known_error": "In our tests on 61 crystals, our DFT code and VASP agreed within 0.05 eV on a centre and 1 point on a share nine times in ten, but another choice of orbitals often changes a share by 10 to 60% of itself, and typically moves a centre by 0.1 eV, or by 0.3 for an early metal's d and 0.7 for a metal's p."}, "notes": ["Our DFT code projects the states on free atoms' orbitals, made orthogonal by Löwdin's method, and our own script averages over energy, so counts and shares are approximate.", "A shell's centre is the mean energy of the middle 80% of its filled states, over all its element's atoms, and its marks are the means around their 10% and 90% points. Its count includes its share of the bonds, so a formally empty shell has one too.", "In our tests against measurement (in arXiv:1505.05245 and arXiv:2007.11150), r²SCAN put the d states of Zn and Cd 1.6 to 3.2 eV too high.", "Energies are from the valence-band top, and states are counted down to −12 eV, or −17 for Cd 4d. A shell may have gaps between its marks, so its centre is a mean and needn't be a level. Weight in a distant band can pull a mark far out, and the centre too.", "The shares of the highest filled and the lowest empty state are means over any states that are degenerate with them. Those within 0.3 eV can differ, since a flatter band nearby can outweigh that state.", "The remaining notes are on the crystal's structure and ground state.", "A real form can lie above another if it is made at high pressure or temperature. DFT can also misrank two forms, as r²SCAN puts rutile above anatase, and hcp Co above bcc.", "The gap in r²SCAN is typically 20 to 30% too narrow, by our tests."], "caution": "Some of these results are doubtful; see the notes after them.", "structure": {"cell": {"a": 12.498, "b": 8.648, "c": 10.473, "beta": 119.87}, "sites": [["Cd", "4c", 0.25, 0.25, 0], ["Cd", "4e", 0, 0.5356, 0.25], ["P", "8f", 0.0074, 0.2304, 0.4778], ["P", "8f", 0.1892, 0, 0.6899], ["O", "8f", 0.0415, 0.2584, 0.9184], ["O", "8f", 0.0489, 0.3633, 0.4257], ["O", "8f", 0.0931, 0.1361, 0.163], ["O", "8f", 0.1175, 0.1077, 0.5483], ["O", "8f", 0.2064, 0.4308, 0.8239], ["O", "8f", 0.219, 0.079, 0.8277]], "relaxed_in": "r²SCAN", "starting_structure": "a measured one from the Crystallography Open Database"}, "values": {"filled_shells": {"Cd 4d": {"electrons_per_atom": 10.0, "centre_eV": -5.4, "lower_mark_eV": -6.6, "upper_mark_eV": -3.0}, "P 3p": {"electrons_per_atom": 1.1, "centre_eV": -5.64, "lower_mark_eV": -10.0, "upper_mark_eV": -1.6}, "O 2p": {"electrons_per_atom": 5.1, "centre_eV": -2.84, "lower_mark_eV": -7.4, "upper_mark_eV": -0.5}}, "shares_within_0.3_eV_of_the_valence_band_top_percent": {"O 2p": 92, "Cd 4d": 5, "P 3p": 1, "the rest": 2}, "shares_within_0.3_eV_of_the_conduction_band_bottom_percent": {"O 2p": 5, "P 3p": 1, "the rest": 94}, "shares_of_the_highest_filled_state_percent": {"O 2p": 89, "Cd 4d": 8, "P 3p": 1, "the rest": 2}, "shares_of_the_lowest_empty_state_percent": {"O 2p": 3, "P 3p": 1, "the rest": 96}}, "ground_state": {"method": "r²SCAN", "program": "our DFT code", "energy_above_hull_meV_per_atom": 7, "magnetic_order": "none"}, "notes_on_the_results": {"notes": ["What a shell has below the lowest energy that is counted, as in the 2s bands of N, O and F, is left out, so its count can be short. That limit may run through a band here, so the marks and centres of P 3p may depend on it.", "The rest of the states lies in shells that aren't named, such as most elements' outer s, or in no orbital, as between the atoms. At the conduction-band bottom it is so large that the named shells are a poor description. Most metals' empty p shells aren't projected on, so their neighbours' counts and shares take in part of that weight.", "The remaining notes are on the crystal's structure and ground state.", "The crystal lies 7 meV per atom above another structure of this formula, one from the Materials Project in space group Pbca."]}, "run_times": {"this_property": ["Our DFT code, r²SCAN single point with density of states (36 atoms, 4×4×4 k-mesh, 9×9×9 k-mesh for the density of states): 1.9 min on 16 vCPUs (AMD EPYC)."]}}